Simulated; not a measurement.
{"formula": "Hf2MnNi9", "space_group": "P4/mmm", "property": "magnetic ground state among collinear orders", "method": {"name": "r²SCAN", "program": "dft", "known_error": "On metals of V to Ni other than oxides and halides in our tests, it told rightly whether a magnet has a net moment or is an antiferromagnet in 82 of 96, made strong magnets' net moments 14% too large on average, and gave moments to 13 of 22 that have no magnetic order. Its competing phases and elements may have used any of our builds. Put on one zero, their energies agreed within 0.13 meV per atom in nine of ten, but about one magnetic run in fifty ended in another state."}, "notes": ["The moments are spins alone, and a site's is that within a sphere whose radius is about 0.4 of its atom's shortest bond.", "A label such as Ni1 counts that element's sites, in the structure's order.", "The values with spin–orbit coupling rest on a further run, with no atom moved and the spins started along c. All the others leave it out.", "Moments that are too large can reverse the polarisation's sign, as they do in iron.", "In our tests r²SCAN made most magnetic metals' net moments too large, a few by over half. A weak moment can be several times too large, and even a large one may not be real."], "caution": "Some of these results are doubtful; see the notes after them.", "structure": {"cell": {"a": 3.659, "c": 10.904}, "sites": [["Hf", "2g", 0, 0, 0.3277], ["Mn", "1a", 0, 0, 0], ["Ni", "1c", 0.5, 0.5, 0], ["Ni", "2e", 0, 0.5, 0.5], ["Ni", "2h", 0.5, 0.5, 0.3307], ["Ni", "4i", 0, 0.5, 0.1579]], "relaxed_in": "r²SCAN", "starting_structure": "a calculated one from the Alexandria database"}, "values": {"magnetic_order": "ferromagnetic", "kind_of_order_is_decided_in_this_method": false, "net_moment_μB_per_formula_unit": 5.61, "magnetisation_T": 0.45, "site_moments_μB": {"Hf": -0.04, "Mn": 3.71, "Ni1": 0.64, "Ni4": 0.42}, "spin_polarisation_at_fermi_level_percent": -23, "with_spin_orbit": {"sizes_of_spin_moments_μB": {"Mn": 3.71, "Ni": {"from": 0.01, "to": 0.66}}, "net_spin_moment_μB_per_formula_unit": 5.69}, "without_it_on_the_same_k_points": {"sizes_of_spin_moments_μB": {"Mn": 3.72, "Ni": {"from": 0.01, "to": 0.66}}, "net_spin_moment_μB_per_formula_unit": 5.69}, "list_of_orders": [{"order": "parallel spins", "energy_meV_per_magnetic_atom": 0}, {"order": "spins opposed in none of the Mn–Mn pairs at 3.66 Å and all at 10.90 Å", "energy_meV_per_magnetic_atom": 0.6}, {"order": "spins opposed in 1/4 of the Mn–Mn pairs at 3.66 Å and none at 10.90 Å", "energy_meV_per_magnetic_atom": 77}, {"order": "spins opposed in all of the Mn–Mn pairs at 3.66 Å and none at 10.90 Å", "energy_meV_per_magnetic_atom": 107}]}, "ground_state": {"method": "r²SCAN", "program": "dft", "energy_above_hull_meV_per_atom": 38}, "notes_on_the_results": {"notes": ["By their coarse meshes of k-points, the list's energies can be several meV off.", "The polarisation is averaged over about 0.1 eV, and is negative since it favours the minority spin.", "The magnetic order is undecided, since the lowest states are too close to rank with confidence. One of them has opposed spins and no net moment, and the values are for another.", "This is the lowest state found from eight collinear starts. The list's distances and energies, per magnetic atom, are from rougher runs with fewer k-points, on the structure relaxed from parallel spins. With the full k-points, and relaxed only where that promised a gain, the best other state lies 0.1 meV per magnetic atom higher. The list leaves out further states, from +108 up. The atoms that count as magnetic here are all of the Mn and 1/9 of the Ni."]}}